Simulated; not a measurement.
{"material": "amorphous Lu₁O₁.₂₉N₀.₁₄ on 4H-SiC", "family": "amorphous insulators on GaN and silicon carbide", "design": {"channel": "4H-SiC", "host": "Lu", "guest": null, "share": 0.5, "nitrogen": 0.1}, "what": "one periodic stack of amorphous Lu₁O₁.₂₉N₀.₁₄ and 4H-SiC(0001), with two interfaces", "formula": "Lu39C120H24N7O60Si120", "method": "Quenched from the melt with the learned potential PET-MAD, and partly relaxed in r²SCAN with the channel's inner planes held. The barriers use this stack's line-up, HSE06 edges for the channel, and dielectric-dependent PBE0 edges for the vibrating glass. The channel is two mirrored halves, whose backs are capped with hydrogen and face each other across a gap.", "check_against_measurements": {"summary": "Barriers for holes were compared with 18 photoemission values from three groups, mostly of simple oxides on GaN. A change of insulator within one group's values was 0.63 eV off, against 1.03 eV for predicting no change, but among the metal oxides alone it was hardly better than predicting no change. Barriers for electrons failed the same check (1.6 eV off, no better than no change), and oxynitrides, the interface's own dipole and the other properties are unchecked.", "properties": {"barrier for holes": {"bar": "missed, with an error in a change of 0.63 eV, where 0.5 was allowed and predicting no change gives 1.03", "least_change_taken_as_resolved": "0.65 eV"}}, "failed": {"barrier for electrons": "an error in a change of 1.63 eV, against a bar of 0.50 and 1.60 for predicting no change"}}, "known_limit": "Against 12 measured cases on GaN and SiC, ten of this method's conduction edges were within about 0.8 eV, as often high as low. MgO's was about 3 eV too low, and that of an oxide of Al and Ti 1.5 eV too high. So a change in the barrier for electrons between insulators was no better than predicting none.", "caveats": ["By our own rule, a cell is partly crystallised if its cations' strongest Bragg peak is over half a perfect crystal's. Glassy ones have 0.15 to 0.4 of it, and some lie between.", "The hybrid's gaps of these glasses can miss those of real films by about 2 eV either way. Silica's is 9.9 eV against a measured 8.9 (Afanas'ev and Stesmans, 2000), and MgO's barriers on GaN are 2.3 eV for holes and 0.1 for electrons, against a measured 1.2 and 2.8 (Supardan and colleagues, 2019)."], "quench_ps": 13.8, "partly_crystallised": false, "strongest_bragg_peak_of_the_cations": 0.499, "barriers_ev": {"electrons": -0.208, "holes": 1.243}, "r2scan_gap_at_one_k_point_ev": 1.581, "largest_force_left_ev_angstrom": 0.325, "structure_from_learned_potential": {"lattice_angstrom": [[9.228, 5.328, 0.0], [-9.228, 5.328, 0.0], [0.0, 0.0, 44.523]], "sites_fractional": [["Si", 0.9995, 0.4972, 0.6152], ["Si", 0.1606, 0.8313, 0.6172], ["Si", 0.9911, 0.9946, 0.6163], ["Si", 0.1611, 0.3331, 0.6134], ["Si", 0.3315, 0.6723, 0.615], ["Si", 0.3272, 0.1703, 0.6161], ["Si", 0.4922, 0.5057, 0.6143], ["Si", 0.6615, 0.8353, 0.6155], ["Si", 0.4971, 0.0064, 0.6192], ["Si", 0.6594, 0.3381, 0.6153], ["Si", 0.8288, 0.6651, 0.6151], ["Si", 0.832, 0.1678, 0.6166], ["C", 0.1634, 0.6682, 0.6016], ["C", 0.3287, 0.0013, 0.6035], ["C", 0.1595, 0.1635, 0.6016], ["C", 0.3266, 0.5031, 0.6003], ["C", 0.4976, 0.8394, 0.602], ["C", 0.4932, 0.3361, 0.6012], ["C", 0.664, 0.6691, 0.6013], ["C", 0.8292, 0.0002, 0.6018], ["C", 0.6638, 0.17, 0.6031], ["C", 0.8314, 0.4998, 0.6018], ["C", 0.9964, 0.8321, 0.6019], ["C", 0.9951, 0.3316, 0.6004], ["Si", 0.1662, 0.6672, 0.5591], ["Si", 0.3327, 0.0, 0.56], ["Si", 0.1653, 0.1655, 0.559], ["Si", 0.3322, 0.5008, 0.5584], ["Si", 0.4997, 0.8351, 0.5594], ["Si", 0.4986, 0.3334, 0.5589], ["Si", 0.6665, 0.6674, 0.5589], ["Si", 0.8327, 0.0002, 0.5592], ["Si", 0.666, 0.1669, 0.5599], ["Si", 0.8331, 0.4998, 0.5591], ["Si", 0.9997, 0.8333, 0.5592], ["Si", 0.9987, 0.3328, 0.5585], ["C", 0.1667, 0.5, 0.5449], ["C", 0.3333, 0.8333, 0.5449], ["C", 0.1667, 1.0, 0.5449], ["C", 0.3333, 0.3333, 0.5449], ["C", 0.5, 0.6667, 0.5449], ["C", 0.5, 0.1667, 0.5449], ["C", 0.6667, 0.5, 0.5449], ["C", 0.8333, 0.8333, 0.5449], ["C", 0.6667, 1.0, 0.5449], ["C", 0.8333, 0.3333, 0.5449], ["C", 0.0, 0.6667, 0.5449], ["C", 0.0, 0.1667, 0.5449], ["Si", 0.1667, 0.5, 0.5024], ["Si", 0.3333, 0.8333, 0.5024], ["Si", 0.1667, 1.0, 0.5024], ["Si", 0.3333, 0.3333, 0.5024], ["Si", 0.5, 0.6667, 0.5024], ["Si", 0.5, 0.1667, 0.5024], ["Si", 0.6667, 0.5, 0.5024], ["Si", 0.8333, 0.8333, 0.5024], ["Si", 0.6667, 1.0, 0.5024], ["Si", 0.8333, 0.3333, 0.5024], ["Si", 0.0, 0.6667, 0.5024], ["Si", 0.0, 0.1667, 0.5024], ["C", 0.1667, 0.6667, 0.4882], ["C", 0.3333, 0.0, 0.4882], ["C", 0.1667, 0.1667, 0.4882], ["C", 0.3333, 0.5, 0.4882], ["C", 0.5, 0.8333, 0.4882], ["C", 0.5, 0.3333, 0.4882], ["C", 0.6667, 0.6667, 0.4882], ["C", 0.8333, 0.0, 0.4882], ["C", 0.6667, 0.1667, 0.4882], ["C", 0.8333, 0.5, 0.4882], ["C", 0.0, 0.8333, 0.4882], ["C", 0.0, 0.3333, 0.4882], ["Si", 0.1667, 0.6667, 0.4458], ["Si", 0.3333, 0.0, 0.4458], ["Si", 0.1667, 0.1667, 0.4458], ["Si", 0.3333, 0.5, 0.4458], ["Si", 0.5, 0.8333, 0.4458], ["Si", 0.5, 0.3333, 0.4458], ["Si", 0.6667, 0.6667, 0.4458], ["Si", 0.8333, 0.0, 0.4458], ["Si", 0.6667, 0.1667, 0.4458], ["Si", 0.8333, 0.5, 0.4458], ["Si", 0.0, 0.8333, 0.4458], ["Si", 0.0, 0.3333, 0.4458], ["C", 1.0, 0.5, 0.4318], ["C", 0.1667, 0.8333, 0.4318], ["C", 0.0, 0.0, 0.4318], ["C", 0.1667, 0.3333, 0.4318], ["C", 0.3333, 0.6667, 0.4318], ["C", 0.3333, 0.1667, 0.4318], ["C", 0.5, 0.5, 0.4318], ["C", 0.6667, 0.8333, 0.4318], ["C", 0.5, 1.0, 0.4318], ["C", 0.6667, 0.3333, 0.4318], ["C", 0.8333, 0.6667, 0.4318], ["C", 0.8333, 0.1667, 0.4318], ["Si", 1.0, 0.5, 0.3893], ["Si", 0.1667, 0.8333, 0.3893], ["Si", 0.0, 0.0, 0.3893], ["Si", 0.1667, 0.3333, 0.3893], ["Si", 0.3333, 0.6667, 0.3893], ["Si", 0.3333, 0.1667, 0.3893], ["Si", 0.5, 0.5, 0.3893], ["Si", 0.6667, 0.8333, 0.3893], ["Si", 0.5, 1.0, 0.3893], ["Si", 0.6667, 0.3333, 0.3893], ["Si", 0.8333, 0.6667, 0.3893], ["Si", 0.8333, 0.1667, 0.3893], ["C", 0.1667, 0.6667, 0.3751], ["C", 0.3333, 0.0, 0.3751], ["C", 0.1667, 0.1667, 0.3751], ["C", 0.3333, 0.5, 0.3751], ["C", 0.5, 0.8333, 0.3751], ["C", 0.5, 0.3333, 0.3751], ["C", 0.6667, 0.6667, 0.3751], ["C", 0.8333, 0.0, 0.3751], ["C", 0.6667, 0.1667, 0.3751], ["C", 0.8333, 0.5, 0.3751], ["C", 0.0, 0.8333, 0.3751], ["C", 0.0, 0.3333, 0.3751], ["H", 0.1667, 0.6667, 0.3511], ["H", 0.3333, 0.0, 0.3511], ["H", 0.1667, 0.1667, 0.3511], ["H", 0.3333, 0.5, 0.3511], ["H", 0.5, 0.8333, 0.3511], ["H", 0.5, 0.3333, 0.3511], ["H", 0.6667, 0.6667, 0.3511], ["H", 0.8333, 0.0, 0.3511], ["H", 0.6667, 0.1667, 0.3511], ["H", 0.8333, 0.5, 0.3511], ["H", 0.0, 0.8333, 0.3511], ["H", 0.0, 0.3333, 0.3511], ["Si", 0.0065, 0.504, 0.0004], ["Si", 0.1721, 0.8311, 0.9972], ["Si", 0.0055, 0.0055, 0.0012], ["Si", 0.1744, 0.3347, 0.0001], ["Si", 0.3389, 0.6671, 0.9977], ["Si", 0.3416, 0.1692, 0.9976], ["Si", 0.5072, 0.5036, 0.9989], ["Si", 0.6743, 0.8413, 0.9987], ["Si", 0.5027, 0.0006, 0.9998], ["Si", 0.6724, 0.3393, 0.9999], ["Si", 0.8389, 0.6708, 0.0086], ["Si", 0.8413, 0.1737, 0.0001], ["C", 0.1728, 0.6682, 0.0135], ["C", 0.3355, 0.9998, 0.0133], ["C", 0.1739, 0.1688, 0.0142], ["C", 0.3404, 0.503, 0.0134], ["C", 0.5048, 0.8342, 0.0131], ["C", 0.5052, 0.3374, 0.0137], ["C", 0.6712, 0.6719, 0.0137], ["C", 0.8376, 0.0044, 0.0144], ["C", 0.6707, 0.17, 0.0134], ["C", 0.8393, 0.5035, 0.0149], ["C", 0.0071, 0.837, 0.0139], ["C", 0.0072, 0.3381, 0.0143], ["Si", 0.1687, 0.6673, 0.0561], ["Si", 0.3336, 0.9999, 0.0558], ["Si", 0.1684, 0.1675, 0.0564], ["Si", 0.3343, 0.5004, 0.056], ["Si", 0.5005, 0.8335, 0.0559], ["Si", 0.4998, 0.3333, 0.0561], ["Si", 0.6663, 0.6675, 0.0571], ["Si", 0.8335, 0.0011, 0.0566], ["Si", 0.6666, 0.1667, 0.0562], ["Si", 0.8341, 0.4998, 0.0577], ["Si", 0.0023, 0.8346, 0.0573], ["Si", 0.0016, 0.3342, 0.0566], ["C", 0.1667, 0.5, 0.0706], ["C", 0.3333, 0.8333, 0.0706], ["C", 0.1667, 1.0, 0.0706], ["C", 0.3333, 0.3333, 0.0706], ["C", 0.5, 0.6667, 0.0706], ["C", 0.5, 0.1667, 0.0706], ["C", 0.6667, 0.5, 0.0706], ["C", 0.8333, 0.8333, 0.0706], ["C", 0.6667, 1.0, 0.0706], ["C", 0.8333, 0.3333, 0.0706], ["C", 0.0, 0.6667, 0.0706], ["C", 0.0, 0.1667, 0.0706], ["Si", 0.1667, 0.5, 0.1131], ["Si", 0.3333, 0.8333, 0.1131], ["Si", 0.1667, 1.0, 0.1131], ["Si", 0.3333, 0.3333, 0.1131], ["Si", 0.5, 0.6667, 0.1131], ["Si", 0.5, 0.1667, 0.1131], ["Si", 0.6667, 0.5, 0.1131], ["Si", 0.8333, 0.8333, 0.1131], ["Si", 0.6667, 1.0, 0.1131], ["Si", 0.8333, 0.3333, 0.1131], ["Si", 0.0, 0.6667, 0.1131], ["Si", 0.0, 0.1667, 0.1131], ["C", 0.1667, 0.6667, 0.1273], ["C", 0.3333, 0.0, 0.1273], ["C", 0.1667, 0.1667, 0.1273], ["C", 0.3333, 0.5, 0.1273], ["C", 0.5, 0.8333, 0.1273], ["C", 0.5, 0.3333, 0.1273], ["C", 0.6667, 0.6667, 0.1273], ["C", 0.8333, 0.0, 0.1273], ["C", 0.6667, 0.1667, 0.1273], ["C", 0.8333, 0.5, 0.1273], ["C", 0.0, 0.8333, 0.1273], ["C", 0.0, 0.3333, 0.1273], ["Si", 0.1667, 0.6667, 0.1697], ["Si", 0.3333, 0.0, 0.1697], ["Si", 0.1667, 0.1667, 0.1697], ["Si", 0.3333, 0.5, 0.1697], ["Si", 0.5, 0.8333, 0.1697], ["Si", 0.5, 0.3333, 0.1697], ["Si", 0.6667, 0.6667, 0.1697], ["Si", 0.8333, 0.0, 0.1697], ["Si", 0.6667, 0.1667, 0.1697], ["Si", 0.8333, 0.5, 0.1697], ["Si", 0.0, 0.8333, 0.1697], ["Si", 0.0, 0.3333, 0.1697], ["C", 1.0, 0.5, 0.1837], ["C", 0.1667, 0.8333, 0.1837], ["C", 0.0, 0.0, 0.1837], ["C", 0.1667, 0.3333, 0.1837], ["C", 0.3333, 0.6667, 0.1837], ["C", 0.3333, 0.1667, 0.1837], ["C", 0.5, 0.5, 0.1837], ["C", 0.6667, 0.8333, 0.1837], ["C", 0.5, 1.0, 0.1837], ["C", 0.6667, 0.3333, 0.1837], ["C", 0.8333, 0.6667, 0.1837], ["C", 0.8333, 0.1667, 0.1837], ["Si", 1.0, 0.5, 0.2262], ["Si", 0.1667, 0.8333, 0.2262], ["Si", 0.0, 0.0, 0.2262], ["Si", 0.1667, 0.3333, 0.2262], ["Si", 0.3333, 0.6667, 0.2262], ["Si", 0.3333, 0.1667, 0.2262], ["Si", 0.5, 0.5, 0.2262], ["Si", 0.6667, 0.8333, 0.2262], ["Si", 0.5, 1.0, 0.2262], ["Si", 0.6667, 0.3333, 0.2262], ["Si", 0.8333, 0.6667, 0.2262], ["Si", 0.8333, 0.1667, 0.2262], ["C", 0.1667, 0.6667, 0.2404], ["C", 0.3333, 0.0, 0.2404], ["C", 0.1667, 0.1667, 0.2404], ["C", 0.3333, 0.5, 0.2404], ["C", 0.5, 0.8333, 0.2404], ["C", 0.5, 0.3333, 0.2404], ["C", 0.6667, 0.6667, 0.2404], ["C", 0.8333, 0.0, 0.2404], ["C", 0.6667, 0.1667, 0.2404], ["C", 0.8333, 0.5, 0.2404], ["C", 0.0, 0.8333, 0.2404], ["C", 0.0, 0.3333, 0.2404], ["H", 0.1667, 0.6667, 0.2644], ["H", 0.3333, 0.0, 0.2644], ["H", 0.1667, 0.1667, 0.2644], ["H", 0.3333, 0.5, 0.2644], ["H", 0.5, 0.8333, 0.2644], ["H", 0.5, 0.3333, 0.2644], ["H", 0.6667, 0.6667, 0.2644], ["H", 0.8333, 0.0, 0.2644], ["H", 0.6667, 0.1667, 0.2644], ["H", 0.8333, 0.5, 0.2644], ["H", 0.0, 0.8333, 0.2644], ["H", 0.0, 0.3333, 0.2644], ["N", 0.8838, 0.2107, 0.9019], ["Lu", 0.2913, 0.2346, 0.7409], ["O", 0.9094, 0.2663, 0.7765], ["N", 0.1625, 0.8171, 0.9588], ["O", 0.4778, 0.5186, 0.65], ["O", 0.377, 0.6561, 0.7133], ["O", 0.2723, 0.0319, 0.7661], ["Lu", 0.4998, 0.8405, 0.6831], ["N", 0.4973, 0.0184, 0.6585], ["N", 0.1817, 0.885, 0.8923], ["O", 0.1353, 0.0407, 0.7132], ["O", 0.3576, 0.8982, 0.7178], ["O", 0.9658, 0.7785, 0.8355], ["O", 0.0802, 0.5594, 0.8985], ["Lu", 0.6956, 0.2122, 0.678], ["Lu", 0.1503, 0.7258, 0.8561], ["Lu", 0.9684, 0.6297, 0.9287], ["Lu", 0.0434, 0.3724, 0.9344], ["Lu", 0.3369, 0.5403, 0.8719], ["O", 0.1542, 0.3297, 0.6499], ["O", 0.1819, 0.3346, 0.9635], ["O", 0.6237, 0.5888, 0.7059], ["Lu", 0.6607, 0.6924, 0.9261], ["O", 0.9737, 0.9781, 0.6535], ["O", 0.9616, 0.2036, 0.7174], ["Lu", 0.461, 0.8497, 0.8137], ["O", 0.7472, 0.8861, 0.8961], ["Lu", 0.7978, 0.0505, 0.7479], ["O", 0.7979, 0.4326, 0.7071], ["O", 0.6518, 0.2149, 0.8555], ["O", 0.1505, 0.8219, 0.6548], ["O", 0.9502, 0.0136, 0.7746], ["O", 0.4145, 0.2313, 0.8359], ["O", 0.5144, 0.0023, 0.9016], ["Lu", 0.2244, 0.5038, 0.6813], ["Lu", 0.7839, 0.7881, 0.6832], ["O", 0.7048, 0.388, 0.7817], ["O", 0.0931, 0.5474, 0.7133], ["Lu", 0.0722, 0.1617, 0.6826], ["N", 0.5095, 0.5346, 0.8958], ["Lu", 0.3995, 0.0656, 0.8703], ["O", 0.9724, 0.5198, 0.8351], ["O", 0.6645, 0.5398, 0.8303], ["O", 0.2074, 0.3838, 0.9044], ["Lu", 0.5042, 0.3941, 0.8014], ["Lu", 0.4902, 0.3854, 0.6811], ["O", 0.7781, 0.47, 0.8996], ["Lu", 0.2277, 0.0664, 0.8128], ["Lu", 0.527, 0.6614, 0.7427], ["O", 0.8923, 0.2167, 0.8397], ["Lu", 0.9723, 0.8845, 0.8785], ["O", 0.0478, 0.689, 0.7674], ["O", 0.2797, 0.3498, 0.7028], ["O", 0.68, 0.8667, 0.7188], ["O", 0.501, 0.4538, 0.7557], ["Lu", 0.7341, 0.5411, 0.7398], ["N", 0.038, 0.057, 0.8376], ["O", 0.6552, 0.834, 0.6527], ["Lu", 0.065, 0.2468, 0.8063], ["O", 0.3411, 0.6687, 0.961], ["Lu", 0.7027, 0.0365, 0.8729], ["O", 0.8587, 0.1855, 0.9637], ["O", 0.0054, 0.0037, 0.965], ["Lu", 0.8441, 0.8814, 0.8137], ["Lu", 0.0283, 0.8771, 0.7504], ["O", 0.8388, 0.1706, 0.6534], ["O", 0.8852, 0.7665, 0.9216], ["O", 0.6889, 0.3575, 0.964], ["Lu", 0.3659, 0.3643, 0.9313], ["O", 0.6463, 0.3488, 0.6522], ["Lu", 0.298, 0.008, 0.6824], ["O", 0.0567, 0.0736, 0.9064], ["O", 0.442, 0.2363, 0.9017], ["O", 0.2598, 0.264, 0.7877], ["O", 0.8298, 0.6615, 0.6522], ["O", 0.014, 0.4934, 0.6518], ["Lu", 0.5939, 0.4183, 0.8723], ["O", 0.524, 0.522, 0.9622], ["Lu", 0.8629, 0.0289, 0.9337], ["Lu", 0.9703, 0.6203, 0.6813], ["O", 0.206, 0.3871, 0.8409], ["O", 0.4503, 0.2056, 0.7135], ["O", 0.9154, 0.7393, 0.7141], ["O", 0.3533, 0.7305, 0.8549], ["O", 0.6702, 0.9088, 0.8303], ["Lu", 0.9164, 0.3627, 0.7341], ["O", 0.3374, 0.6836, 0.6522], ["O", 0.6924, 0.1539, 0.725], ["O", 0.3213, 0.1804, 0.6534], ["O", 0.9953, 0.5031, 0.9637], ["N", 0.3545, 0.174, 0.9593], ["Lu", 0.2399, 0.7072, 0.7446], ["O", 0.5963, 0.043, 0.7836], ["O", 0.4977, 0.9956, 0.9627], ["O", 0.3098, 0.9262, 0.8289], ["Lu", 0.8752, 0.5989, 0.8057], ["Lu", 0.1651, 0.9998, 0.9359], ["Lu", 0.3443, 0.828, 0.9325], ["O", 0.7949, 0.7181, 0.7741], ["Lu", 0.8807, 0.381, 0.873], ["O", 0.4018, 0.7157, 0.7748], ["Lu", 0.5578, 0.1886, 0.9358], ["Lu", 0.0626, 0.218, 0.8726], ["O", 0.6869, 0.8476, 0.9619], ["Lu", 0.4848, 0.0775, 0.7465], ["Lu", 0.7411, 0.2307, 0.8089]]}, "structure_after_r2scan": {"lattice_angstrom": [[9.228, 5.328, 0.0], [-9.228, 5.328, 0.0], [0.0, 0.0, 44.523]], "sites_fractional": [["Si", 0.999, 0.4943, 0.6148], ["Si", 0.1584, 0.8272, 0.6169], ["Si", 0.989, 0.9907, 0.616], ["Si", 0.1602, 0.3297, 0.6132], ["Si", 0.33, 0.6681, 0.6149], ["Si", 0.3258, 0.1668, 0.6158], ["Si", 0.4919, 0.5028, 0.6142], ["Si", 0.6604, 0.8324, 0.6153], ["Si", 0.4957, 0.0025, 0.6192], ["Si", 0.6586, 0.3352, 0.6153], ["Si", 0.8276, 0.662, 0.6147], ["Si", 0.8324, 0.1652, 0.6161], ["C", 0.1627, 0.6655, 0.6015], ["C", 0.3274, 0.9982, 0.6035], ["C", 0.1583, 0.1605, 0.6015], ["C", 0.3261, 0.5, 0.6003], ["C", 0.4961, 0.8358, 0.6021], ["C", 0.4926, 0.3334, 0.6012], ["C", 0.6632, 0.6667, 0.6012], ["C", 0.8279, 0.9975, 0.6015], ["C", 0.6632, 0.1673, 0.6032], ["C", 0.8305, 0.497, 0.6017], ["C", 0.9951, 0.8291, 0.6016], ["C", 0.9949, 0.3293, 0.6001], ["Si", 0.1661, 0.6667, 0.5591], ["Si", 0.3324, 0.9993, 0.56], ["Si", 0.1649, 0.1648, 0.559], ["Si", 0.332, 0.5002, 0.5585], ["Si", 0.4994, 0.8344, 0.5594], ["Si", 0.4985, 0.333, 0.5589], ["Si", 0.6663, 0.667, 0.5589], ["Si", 0.8325, 0.9996, 0.5591], ["Si", 0.6659, 0.1664, 0.5599], ["Si", 0.833, 0.4992, 0.5591], ["Si", 0.9995, 0.8328, 0.5592], ["Si", 0.9987, 0.3324, 0.5585], ["C", 0.1667, 0.5, 0.5449], ["C", 0.3333, 0.8333, 0.5449], ["C", 0.1667, 1.0, 0.5449], ["C", 0.3333, 0.3333, 0.5449], ["C", 0.5, 0.6667, 0.5449], ["C", 0.5, 0.1667, 0.5449], ["C", 0.6667, 0.5, 0.5449], ["C", 0.8333, 0.8333, 0.5449], ["C", 0.6667, 1.0, 0.5449], ["C", 0.8333, 0.3333, 0.5449], ["C", 0.0, 0.6667, 0.5449], ["C", 0.0, 0.1667, 0.5449], ["Si", 0.1667, 0.5, 0.5024], ["Si", 0.3333, 0.8333, 0.5024], ["Si", 0.1667, 1.0, 0.5024], ["Si", 0.3333, 0.3333, 0.5024], ["Si", 0.5, 0.6667, 0.5024], ["Si", 0.5, 0.1667, 0.5024], ["Si", 0.6667, 0.5, 0.5024], ["Si", 0.8333, 0.8333, 0.5024], ["Si", 0.6667, 1.0, 0.5024], ["Si", 0.8333, 0.3333, 0.5024], ["Si", 0.0, 0.6667, 0.5024], ["Si", 0.0, 0.1667, 0.5024], ["C", 0.1667, 0.6667, 0.4882], ["C", 0.3333, 0.0, 0.4882], ["C", 0.1667, 0.1667, 0.4882], ["C", 0.3333, 0.5, 0.4882], ["C", 0.5, 0.8333, 0.4882], ["C", 0.5, 0.3333, 0.4882], ["C", 0.6667, 0.6667, 0.4882], ["C", 0.8333, 0.0, 0.4882], ["C", 0.6667, 0.1667, 0.4882], ["C", 0.8333, 0.5, 0.4882], ["C", 0.0, 0.8333, 0.4882], ["C", 0.0, 0.3333, 0.4882], ["Si", 0.1667, 0.6667, 0.4458], ["Si", 0.3333, 0.0, 0.4458], ["Si", 0.1667, 0.1667, 0.4458], ["Si", 0.3333, 0.5, 0.4458], ["Si", 0.5, 0.8333, 0.4458], ["Si", 0.5, 0.3333, 0.4458], ["Si", 0.6667, 0.6667, 0.4458], ["Si", 0.8333, 0.0, 0.4458], ["Si", 0.6667, 0.1667, 0.4458], ["Si", 0.8333, 0.5, 0.4458], ["Si", 0.0, 0.8333, 0.4458], ["Si", 0.0, 0.3333, 0.4458], ["C", 1.0, 0.5, 0.4318], ["C", 0.1667, 0.8333, 0.4318], ["C", 0.0, 0.0, 0.4318], ["C", 0.1667, 0.3333, 0.4318], ["C", 0.3333, 0.6667, 0.4318], ["C", 0.3333, 0.1667, 0.4318], ["C", 0.5, 0.5, 0.4318], ["C", 0.6667, 0.8333, 0.4318], ["C", 0.5, 1.0, 0.4318], ["C", 0.6667, 0.3333, 0.4318], ["C", 0.8333, 0.6667, 0.4318], ["C", 0.8333, 0.1667, 0.4318], ["Si", 1.0, 0.5, 0.3893], ["Si", 0.1667, 0.8333, 0.3893], ["Si", 0.0, 0.0, 0.3893], ["Si", 0.1667, 0.3333, 0.3893], ["Si", 0.3333, 0.6667, 0.3893], ["Si", 0.3333, 0.1667, 0.3893], ["Si", 0.5, 0.5, 0.3893], ["Si", 0.6667, 0.8333, 0.3893], ["Si", 0.5, 1.0, 0.3893], ["Si", 0.6667, 0.3333, 0.3893], ["Si", 0.8333, 0.6667, 0.3893], ["Si", 0.8333, 0.1667, 0.3893], ["C", 0.1667, 0.6667, 0.3751], ["C", 0.3333, 0.0, 0.3751], ["C", 0.1667, 0.1667, 0.3751], ["C", 0.3333, 0.5, 0.3751], ["C", 0.5, 0.8333, 0.3751], ["C", 0.5, 0.3333, 0.3751], ["C", 0.6667, 0.6667, 0.3751], ["C", 0.8333, 0.0, 0.3751], ["C", 0.6667, 0.1667, 0.3751], ["C", 0.8333, 0.5, 0.3751], ["C", 0.0, 0.8333, 0.3751], ["C", 0.0, 0.3333, 0.3751], ["H", 0.1667, 0.6667, 0.3511], ["H", 0.3333, 0.0, 0.3511], ["H", 0.1667, 0.1667, 0.3511], ["H", 0.3333, 0.5, 0.3511], ["H", 0.5, 0.8333, 0.3511], ["H", 0.5, 0.3333, 0.3511], ["H", 0.6667, 0.6667, 0.3511], ["H", 0.8333, 0.0, 0.3511], ["H", 0.6667, 0.1667, 0.3511], ["H", 0.8333, 0.5, 0.3511], ["H", 0.0, 0.8333, 0.3511], ["H", 0.0, 0.3333, 0.3511], ["Si", 0.007, 0.5042, 0.9999], ["Si", 0.176, 0.8337, 0.9975], ["Si", 0.0065, 0.0035, 0.0002], ["Si", 0.1713, 0.334, 0.0005], ["Si", 0.3392, 0.6651, 0.9987], ["Si", 0.3424, 0.1704, 0.9978], ["Si", 0.5052, 0.5001, 0.9996], ["Si", 0.6729, 0.837, 0.9988], ["Si", 0.5062, 0.0032, 0.0003], ["Si", 0.6718, 0.3363, 0.9997], ["Si", 0.8385, 0.6689, 0.0083], ["Si", 0.84, 0.1707, 0.0003], ["C", 0.1733, 0.6681, 0.0136], ["C", 0.3379, 0.0014, 0.0135], ["C", 0.1727, 0.168, 0.0139], ["C", 0.339, 0.5007, 0.0139], ["C", 0.5052, 0.8342, 0.0132], ["C", 0.5061, 0.3363, 0.0141], ["C", 0.6706, 0.6692, 0.0139], ["C", 0.8381, 0.0017, 0.0139], ["C", 0.6724, 0.1695, 0.0141], ["C", 0.8391, 0.5021, 0.0145], ["C", 0.0074, 0.8355, 0.0135], ["C", 0.0052, 0.3371, 0.0143], ["Si", 0.1686, 0.6672, 0.056], ["Si", 0.334, 0.0001, 0.0558], ["Si", 0.168, 0.1672, 0.0561], ["Si", 0.3339, 0.4997, 0.0562], ["Si", 0.5007, 0.8336, 0.0559], ["Si", 0.5, 0.3329, 0.0561], ["Si", 0.6663, 0.6669, 0.0572], ["Si", 0.8338, 0.0006, 0.0562], ["Si", 0.6669, 0.1667, 0.0563], ["Si", 0.834, 0.4996, 0.0575], ["Si", 0.0021, 0.8342, 0.0571], ["Si", 0.0012, 0.3342, 0.0564], ["C", 0.1667, 0.5, 0.0706], ["C", 0.3333, 0.8333, 0.0706], ["C", 0.1667, 1.0, 0.0706], ["C", 0.3333, 0.3333, 0.0706], ["C", 0.5, 0.6667, 0.0706], ["C", 0.5, 0.1667, 0.0706], ["C", 0.6667, 0.5, 0.0706], ["C", 0.8333, 0.8333, 0.0706], ["C", 0.6667, 1.0, 0.0706], ["C", 0.8333, 0.3333, 0.0706], ["C", 0.0, 0.6667, 0.0706], ["C", 0.0, 0.1667, 0.0706], ["Si", 0.1667, 0.5, 0.1131], ["Si", 0.3333, 0.8333, 0.1131], ["Si", 0.1667, 1.0, 0.1131], ["Si", 0.3333, 0.3333, 0.1131], ["Si", 0.5, 0.6667, 0.1131], ["Si", 0.5, 0.1667, 0.1131], ["Si", 0.6667, 0.5, 0.1131], ["Si", 0.8333, 0.8333, 0.1131], ["Si", 0.6667, 1.0, 0.1131], ["Si", 0.8333, 0.3333, 0.1131], ["Si", 0.0, 0.6667, 0.1131], ["Si", 0.0, 0.1667, 0.1131], ["C", 0.1667, 0.6667, 0.1273], ["C", 0.3333, 0.0, 0.1273], ["C", 0.1667, 0.1667, 0.1273], ["C", 0.3333, 0.5, 0.1273], ["C", 0.5, 0.8333, 0.1273], ["C", 0.5, 0.3333, 0.1273], ["C", 0.6667, 0.6667, 0.1273], ["C", 0.8333, 0.0, 0.1273], ["C", 0.6667, 0.1667, 0.1273], ["C", 0.8333, 0.5, 0.1273], ["C", 0.0, 0.8333, 0.1273], ["C", 0.0, 0.3333, 0.1273], ["Si", 0.1667, 0.6667, 0.1697], ["Si", 0.3333, 0.0, 0.1697], ["Si", 0.1667, 0.1667, 0.1697], ["Si", 0.3333, 0.5, 0.1697], ["Si", 0.5, 0.8333, 0.1697], ["Si", 0.5, 0.3333, 0.1697], ["Si", 0.6667, 0.6667, 0.1697], ["Si", 0.8333, 0.0, 0.1697], ["Si", 0.6667, 0.1667, 0.1697], ["Si", 0.8333, 0.5, 0.1697], ["Si", 0.0, 0.8333, 0.1697], ["Si", 0.0, 0.3333, 0.1697], ["C", 1.0, 0.5, 0.1837], ["C", 0.1667, 0.8333, 0.1837], ["C", 0.0, 0.0, 0.1837], ["C", 0.1667, 0.3333, 0.1837], ["C", 0.3333, 0.6667, 0.1837], ["C", 0.3333, 0.1667, 0.1837], ["C", 0.5, 0.5, 0.1837], ["C", 0.6667, 0.8333, 0.1837], ["C", 0.5, 1.0, 0.1837], ["C", 0.6667, 0.3333, 0.1837], ["C", 0.8333, 0.6667, 0.1837], ["C", 0.8333, 0.1667, 0.1837], ["Si", 1.0, 0.5, 0.2262], ["Si", 0.1667, 0.8333, 0.2262], ["Si", 0.0, 0.0, 0.2262], ["Si", 0.1667, 0.3333, 0.2262], ["Si", 0.3333, 0.6667, 0.2262], ["Si", 0.3333, 0.1667, 0.2262], ["Si", 0.5, 0.5, 0.2262], ["Si", 0.6667, 0.8333, 0.2262], ["Si", 0.5, 1.0, 0.2262], ["Si", 0.6667, 0.3333, 0.2262], ["Si", 0.8333, 0.6667, 0.2262], ["Si", 0.8333, 0.1667, 0.2262], ["C", 0.1667, 0.6667, 0.2404], ["C", 0.3333, 0.0, 0.2404], ["C", 0.1667, 0.1667, 0.2404], ["C", 0.3333, 0.5, 0.2404], ["C", 0.5, 0.8333, 0.2404], ["C", 0.5, 0.3333, 0.2404], ["C", 0.6667, 0.6667, 0.2404], ["C", 0.8333, 0.0, 0.2404], ["C", 0.6667, 0.1667, 0.2404], ["C", 0.8333, 0.5, 0.2404], ["C", 0.0, 0.8333, 0.2404], ["C", 0.0, 0.3333, 0.2404], ["H", 0.1667, 0.6667, 0.2644], ["H", 0.3333, 0.0, 0.2644], ["H", 0.1667, 0.1667, 0.2644], ["H", 0.3333, 0.5, 0.2644], ["H", 0.5, 0.8333, 0.2644], ["H", 0.5, 0.3333, 0.2644], ["H", 0.6667, 0.6667, 0.2644], ["H", 0.8333, 0.0, 0.2644], ["H", 0.6667, 0.1667, 0.2644], ["H", 0.8333, 0.5, 0.2644], ["H", 0.0, 0.8333, 0.2644], ["H", 0.0, 0.3333, 0.2644], ["N", 0.8647, 0.1816, 0.9011], ["Lu", 0.2778, 0.2184, 0.7396], ["O", 0.9038, 0.2507, 0.7762], ["N", 0.178, 0.8301, 0.959], ["O", 0.4797, 0.5142, 0.6501], ["O", 0.37, 0.6455, 0.7138], ["O", 0.256, 0.9999, 0.7652], ["Lu", 0.4942, 0.8315, 0.6831], ["N", 0.4948, 0.0119, 0.6585], ["N", 0.1538, 0.8411, 0.8929], ["O", 0.1241, 0.0271, 0.7125], ["O", 0.3541, 0.8885, 0.7169], ["O", 0.942, 0.747, 0.8348], ["O", 0.038, 0.5201, 0.896], ["Lu", 0.6958, 0.2052, 0.6773], ["Lu", 0.1222, 0.6905, 0.8544], ["Lu", 0.0139, 0.6585, 0.9279], ["Lu", 0.0173, 0.3532, 0.9342], ["Lu", 0.3137, 0.5188, 0.8726], ["O", 0.1534, 0.3239, 0.6497], ["O", 0.1716, 0.3358, 0.9638], ["O", 0.615, 0.5772, 0.706], ["Lu", 0.6463, 0.6667, 0.9262], ["O", 0.9698, 0.9704, 0.653], ["O", 0.9566, 0.1998, 0.7169], ["Lu", 0.4501, 0.8362, 0.814], ["O", 0.7366, 0.8582, 0.8975], ["Lu", 0.7901, 0.04, 0.7469], ["O", 0.7922, 0.422, 0.7065], ["O", 0.597, 0.1185, 0.8471], ["O", 0.1462, 0.8149, 0.6546], ["O", 0.9372, 0.9927, 0.7735], ["O", 0.392, 0.1997, 0.8355], ["O", 0.5059, 0.984, 0.9018], ["Lu", 0.2178, 0.4962, 0.6811], ["Lu", 0.7749, 0.7761, 0.6828], ["O", 0.6777, 0.3538, 0.7799], ["O", 0.0874, 0.54, 0.7127], ["Lu", 0.0628, 0.1536, 0.6818], ["N", 0.4853, 0.5103, 0.8966], ["Lu", 0.3785, 0.0244, 0.8692], ["O", 0.9402, 0.481, 0.8333], ["O", 0.6397, 0.4988, 0.8304], ["O", 0.1832, 0.3626, 0.9049], ["Lu", 0.485, 0.3629, 0.7998], ["Lu", 0.4829, 0.3746, 0.6806], ["O", 0.6845, 0.3482, 0.8965], ["Lu", 0.2075, 0.0379, 0.8122], ["Lu", 0.5197, 0.6511, 0.7437], ["O", 0.8764, 0.1912, 0.8396], ["Lu", 0.947, 0.85, 0.8787], ["O", 0.0178, 0.6531, 0.7653], ["O", 0.2711, 0.3377, 0.7022], ["O", 0.6726, 0.8545, 0.7183], ["O", 0.4857, 0.4396, 0.7555], ["Lu", 0.722, 0.5241, 0.7391], ["N", 0.0197, 0.0299, 0.837], ["O", 0.6532, 0.8305, 0.6525], ["Lu", 0.0514, 0.2235, 0.8065], ["O", 0.3454, 0.6647, 0.9619], ["Lu", 0.6855, 0.0011, 0.8719], ["O", 0.8545, 0.1757, 0.9638], ["O", 0.0091, 0.9968, 0.9637], ["Lu", 0.8291, 0.8572, 0.8125], ["Lu", 0.0163, 0.8599, 0.7498], ["O", 0.8415, 0.1666, 0.6531], ["O", 0.8484, 0.6922, 0.9161], ["O", 0.6871, 0.3479, 0.9639], ["Lu", 0.3465, 0.3562, 0.9338], ["O", 0.644, 0.3422, 0.6522], ["Lu", 0.2931, 0.9992, 0.6817], ["O", 0.0355, 0.04, 0.9055], ["O", 0.3797, 0.1826, 0.9008], ["O", 0.2438, 0.2368, 0.7868], ["O", 0.8263, 0.6546, 0.6518], ["O", 0.0131, 0.4886, 0.6515], ["Lu", 0.5365, 0.3733, 0.8709], ["O", 0.5155, 0.5126, 0.9629], ["Lu", 0.852, 0.0116, 0.9342], ["Lu", 0.9646, 0.6116, 0.6808], ["O", 0.1972, 0.3618, 0.841], ["O", 0.4419, 0.1962, 0.714], ["O", 0.906, 0.7272, 0.7134], ["O", 0.3332, 0.7088, 0.8542], ["O", 0.6513, 0.8672, 0.8304], ["Lu", 0.9122, 0.3576, 0.7349], ["O", 0.3342, 0.6759, 0.6522], ["O", 0.6853, 0.144, 0.724], ["O", 0.3194, 0.1739, 0.6532], ["O", 0.0012, 0.5077, 0.9631], ["N", 0.3564, 0.1802, 0.9597], ["Lu", 0.2313, 0.6988, 0.7445], ["O", 0.5969, 0.0173, 0.7805], ["O", 0.5114, 0.0064, 0.9632], ["O", 0.2778, 0.8912, 0.8277], ["Lu", 0.8482, 0.5679, 0.8051], ["Lu", 0.1812, 0.0098, 0.9334], ["Lu", 0.3652, 0.8341, 0.9362], ["O", 0.776, 0.695, 0.7736], ["Lu", 0.8522, 0.3464, 0.8729], ["O", 0.3854, 0.6993, 0.7754], ["Lu", 0.5583, 0.1947, 0.9325], ["Lu", 0.047, 0.1914, 0.8728], ["O", 0.6829, 0.8334, 0.962], ["Lu", 0.4797, 0.0668, 0.7461], ["Lu", 0.7279, 0.2054, 0.8075]]}, "definitions": "The barrier for holes is the channel's valence edge less the insulator's, and that for electrons is the insulator's conduction edge less the channel's. By our own rule, the glass's valence edge passes over one filled level for every 20 anions, which in oxides usually puts it 0.2 to 0.7 eV under the highest, and with nitrogen can put it further. Its conduction edge passes over up to as many empty levels that are spread over fewer than ten atoms.", "run_times": ["r²SCAN and HSE06 on the channel's crystal (8 atoms): 8 s on 16 vCPUs (Intel Xeon).", "melt, quench and vibrations of the glass with PET-MAD, 6 runs (102 atoms): 1,807 to 3,813 s each on 4 vCPUs (AMD EPYC).", "r²SCAN relaxation of the glass in the DFT code, 6 runs (102 atoms): 217 to 695 s each on 16 vCPUs (AMD EPYC).", "levels of the glass in the DFT code, once with HSE06 and twice with dielectric-dependent PBE0, 6 runs (102 atoms): 584 to 1,230 s each on 16 vCPUs (AMD EPYC, Intel Xeon).", "melt and quench of the insulator on the channel with PET-MAD, 10 runs (274 atoms): 590 to 1,756 s each on 16 vCPUs (AMD EPYC, Intel Xeon).", "r²SCAN relaxation of the stack in the DFT code, 10 runs (370 atoms): 278 to 887 s each on 16 vCPUs (AMD EPYC, Intel Xeon)."]}